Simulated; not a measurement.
{"formula": "Cu6AgZn12", "space_group": "R-3", "property": "Bader charges", "method": {"name": "r²SCAN, with Bader's analysis of the density", "program": "our DFT code", "known_error": "In our tests on over 100 crystals, our DFT code's and VASP's mean charges of an element differed by 0.01 e in the median, and by about 0.3 e at most, in perchlorates, where our DFT code's match a calculation with all the electrons."}, "notes": ["A Bader charge is not an oxidation state: in a salt it's usually smaller, and in an alloy it also counts how the atoms share the space.", "Our own script averages the atoms' charges, and gives any maximum of the density on a bond between two like atoms of a non-metal or metalloid to those atoms.", "Electrons between the atoms, as in an electride, count as an atom's unless the density has a maximum there."], "values": {"mean_charges_e": {"Cu": -0.16, "Ag": -0.39, "Zn": 0.11}, "mean_basin_volumes_Å3": {"Cu": 13.0, "Ag": 17.1, "Zn": 12.9}}, "structure": {"cell": {"a": 11.55, "c": 6.48}, "sites": [["Cu", "18f", 0.0332, 0.2771, 0.3262], ["Ag", "3a", 0, 0, 0], ["Zn", "18f", 0.0134, 0.1438, 0.6602], ["Zn", "18f", 0.0633, 0.5604, 0.6722]], "relaxed_in": "r²SCAN", "starting_structure": "a calculated one from the Alexandria database"}, "ground_state": {"method": "r²SCAN", "program": "our DFT code", "energy_above_hull_meV_per_atom": 52, "magnetic_order": "none"}, "run_times": {"this_property": ["Our DFT code, r²SCAN single point with Bader charges (19 atoms, 392 k-points): 13 s on 16 vCPUs (AMD EPYC)."]}}